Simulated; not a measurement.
{"formula": "ZnWO4", "space_group": "P2/c", "property": "point defect", "of": {"defect": "Sm on Zn's site"}, "method": {"name": "r²SCAN supercell at one k-point, searched from several starting structures in PBEsol, corrected for its size, and set against HSE06's band edges, with the 4f electrons of Sm held in the core, as many as Sm³⁺ has", "program": "VASP 6.6.1, with our DFT code for the band edges and the permittivity, and pydefect 0.10.1 for the correction", "known_error": "This sort of defect wasn't checked systematically, but donors' levels deeper than 0.1 eV were 0.4 eV from measured ones on average, and anion vacancies' 0.6 eV; any level at which the 4f shell of Sm gains or loses an electron is missing, and so is any charge that needs one; formation energies were 0.5 eV off for Schottky and Frenkel pairs, nearly all in halides, and a like calculation of neutral oxygen vacancies was 0.8 eV off."}, "notes": ["Charges from +1 to −1 were calculated, in a supercell of 96 atoms whose images lie 11.0 Å apart. There, at one mean-value k-point, away from Γ, VASP relaxed eight defect structures with PBEsol, and then, with r²SCAN, the best at each charge that the defect held. A relaxation stops, often at its first step in the second functional, once it is predicted to gain under 4 meV more in the first or 8 meV in the second, and that gain is counted. One that runs out of steps may have up to 50 meV left. The size correction (after Kumagai and Oba) uses a static permittivity of 14 to 22 by axis.", "Only the nearest neighbours are listed, so longer bonds may be left out. In such a compound of W, HSE06's gap may be too wide as well as too narrow, and the levels' depths err with it. The edges' error also passes into the formation energies of charged states, and of those with a shallow or localised carrier.", "The remaining notes are on the crystal's structure and ground state.", "In a wide-gap oxide of Ti, V, Nb, Ta, Mo or W, the gap in r²SCAN is typically 0 to 15% below the measured edge of absorption, by our tests."], "caution": "Some of these results are doubtful; see the notes after them.", "structure": {"cell": {"a": 4.675, "b": 5.725, "c": 4.912, "beta": 90.56}, "sites": [["Zn", "2e", 0, 0.1795, 0.25], ["W", "2f", 0.5, 0.683, 0.25], ["O", "4g", 0.2438, 0.124, 0.5969], ["O", "4g", 0.2832, 0.394, 0.0635]], "relaxed_in": "r²SCAN", "starting_structure": "a measured one from the Crystallography Open Database"}, "values": {"host_band_gap_eV": 4.39, "stable_charges": [1, 0], "further_charges_may_be_stable": true, "transition_levels": [{"charges": "+1/0", "above_valence_band_eV": 3.92, "below_conduction_band_eV": 0.47, "kind": "electron localised at the defect"}], "formation_energy_with_fermi_level_at_valence_band_top_eV": {"+1": -2.53, "0": 1.38}, "formation_energy_with_fermi_level_in_mid_gap_eV": -0.34, "growth_for_these_energies": {"favours_the_defect": "most", "chemical_potentials_from_elements_at_0_K_eV": {"Sm": -5.26, "Zn": -0.12}, "in_equilibrium_with": ["solid ZnO from the Materials Project", "solid Sm₂W₂O₉ (structure by analogy)", "solid Zn₂W₃O₈ from our own calculations"]}, "unpaired_electrons_outside_4f_shells": {"+1": 0, "0": 1}, "capture_of_a_carrier": {"charge_before": 0, "captures": "hole", "zero_phonon_line_eV": 3.92, "relaxation_energy_eV": 0.69, "mean_phonon_energy_meV": 81, "huang_rhys_factor": 8.5, "classical_barrier_to_nonradiative_capture_eV": 3.78, "emission_peak_if_radiative_eV": 3.23, "emission_width_at_300_K_eV": 0.58}}, "ground_state": {"method": "r²SCAN", "program": "our DFT code", "energy_above_hull_meV_per_atom": 0, "magnetic_order": "none"}, "notes_on_the_results": {"notes": ["Aligned by the mean electrostatic potential, HSE06's valence-band top lies 0.80 eV below r²SCAN's, and its conduction-band bottom 0.41 eV above r²SCAN's, whose gap is 3.18 eV with the supercell's settings. These values leave out spin–orbit coupling, which hardly changes the ground state's gap. Unless it is said below, a deep level stays put while those edges move, so its depth changes by that edge's shift.", "At the level (+1/0) the electron is localised on a single W (one with 6 O neighbours). Its energy is taken from the orbital that it fills, in the distorted cell with that orbital empty, since r²SCAN would spread it out, and moves with the conduction-band bottom from r²SCAN to HSE06. It isn't known whether the defect can turn negative, since no starting structure put a second electron into the first one's distortion.", "At a charge of +1, it has 6 O at 2.17 to 2.38 Å, where Zn had 6 O at 2.03 to 2.21 Å. At a charge of 0 the defect has the localised electron. 63% of its orbital is on one W, with 7% on one O nearby. The W's 6 bonds to O, of 1.79 to 2.16 Å, lengthen by between 0.00 and 0.09 Å.", "At a charge of 0 the defect can capture a hole from the valence-band top, which frees 3.92 eV. The atoms then move, by 2.2 amu^½ Å in mass-weighted distance, and give 0.69 eV to phonons, so the emission peaks at 3.23 eV. Of that relaxation, 0.25 eV is the correction for the cell's size, mostly for the ions' polarisation beyond it. The motion and its forces are only those within the cell. By the forces that set off that motion, the phonons' mean energy is 81 meV, and so the Huang–Rhys factor is 8.5. That makes the band 0.56 eV wide at half its height in the cold, and 0.58 eV at 300 K. The two states' parabolas cross 3.8 eV up, which is the classical barrier to capture without light. Any error in HSE06's gap passes into these energies. Stiff modes rule the phonons' mean energy, so the Huang–Rhys factor is a lower bound. This isn't the light of a transition within Sm's own d or f shells, which wasn't calculated. The hole is taken from its band's edge, though by this method it first traps itself in this crystal, by 0.41 eV, which would lower the zero-phonon line by as much. In our tests in GaN, this method's emission peaks were 0.15 to 0.9 eV too low.", "The 4f electrons of Sm are held in the core, so any band edge, level or trapping that they would bring is left out. At a charge of −1 the extra electrons spread widely from each of the search's usual starting structures that settled in PBEsol, whose conduction band lies too low. A DX centre isn't ruled out.", "O₂ is taken as no richer than at 1000 K and 1 bar, and all else is at 0 K. With the Fermi level less than 2.53 eV above the valence-band top its energy is below zero, so it would form until it had pushed the Fermi level back.", "The remaining notes are on the crystal's structure and ground state.", "Learned potentials relaxed some other structures of this formula and put them higher, and DFT didn't calculate them, so one may still be lower."]}, "run_times": {"this_property": ["Our DFT code, r²SCAN single point (12 atoms, 72 k-points): 9 s on 4 vCPUs (Intel Xeon Platinum 8259CL).", "Our DFT code, HSE06 single point with band energies (12 atoms, 48 k-points, bands at 5 k-points): 36 s on 16 vCPUs (AMD EPYC).", "Our DFT code, r²SCAN single point with band energies (12 atoms, 160 k-points, bands at 4 k-points): 10 s on 4 vCPUs (Intel Xeon 6975P-C).", "Our DFT code, r²SCAN DFPT Γ-point phonons, permittivity and Born charges with their ground state (12 atoms, 72 k-points, further k-points of its own for the field's response): 55 s on 4 vCPUs (Intel Xeon 6975P-C).", "pydefect, finite-size charge corrections, 15 runs: 2 to 3 s each on 4 vCPUs, summing to 39 s.", "Its runs, timed or not, include those on the perfect crystal, and any on an element, but not those behind its hull of competing phases."]}}